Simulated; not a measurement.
{"formula": "Na2In2B2P4O16(OH)2", "space_group": "P2_1/c", "property": "relaxed structure and formation energy", "method": {"name": "r²SCAN", "program": "dft", "known_error": "On oxides and halides in our tests, it missed measured formation enthalpies by 0.07 eV per atom and volumes by 1% on average. Its competing phases and elements may have used any of our builds. Put on one zero, their energies agreed within 0.13 meV per atom in nine of ten, but about one magnetic run in fifty ended in another state."}, "notes": ["A learned potential took the relaxation's first steps, and DFT finished it. No distortion of lower symmetry was looked for, except any that an order of spins or orbitals brings, so the crystal may be unstable against one.", "The hull is built from a list of measured and predicted phases of these elements, in the same method. Most of those were relaxed by a learned potential and then loosely by DFT, which in a few left the potential's cell as it was.", "A label such as P1 counts that element's sites, in the structure's order.", "The relaxed crystal is itself among the listed phases, one from the Materials Project.", "The gap in r²SCAN is typically 20 to 30% too narrow, by our tests."], "caution": "Some of these results are doubtful; see the notes after them.", "values": {"formation_energy_eV_per_atom": -2.276, "energy_above_hull_meV_per_atom": 0, "cohesive_energy_eV_per_atom": 5.23, "band_gap_eV": 5.18, "gap_is_direct": true, "least_direct_gap_eV": 5.18, "density_g_per_cm3": 3.53, "volume_Å3_per_atom": 11.16, "magnetic_order": "none", "dimensions_of_bonding": 3, "is_polar": false, "nearest_neighbours_Å": {"H–O": 0.97, "B–O": 1.46, "P–O": 1.5, "In–O": 2.11, "Na–O": 2.41}, "neighbours": {"Na": "9 O at 2.41 to 3.17 Å [3 more O at 3.68 to 3.69 Å]", "In": "6 O at 2.11 to 2.21 Å [InO₆ octahedron, angles 79 to 101°]", "H": "1 O at 0.97 Å, facing 1 O at 2.10 Å (O–H···O 131°)", "B": "4 O (1 at 1.46 and 3 at 1.47 Å)", "P1 and P2": "4 O at 1.50 to 1.58 Å", "O1, O2, O8 and O9": "1 P at 1.50 to 1.53 Å, 1 In at 2.11 to 2.17 Å and 1 Na at 2.41 to 2.56 Å", "O3 and O6": "1 B at 1.46 to 1.47 Å, 1 P at 1.56 to 1.58 Å (B–O–P 129 to 131°) and 1 Na at 2.66 to 2.78 Å", "O4": "1 B at 1.47 Å, 1 P at 1.56 Å (B–O–P 129°) and 1 Na at 3.17 Å", "O5": "1 P at 1.53 Å, 1 In at 2.12 Å (P–O–In 134°) and 2 Na at 2.64 and 3.10 Å", "O7": "1 H at 0.97 Å, 1 B at 1.47 Å and 1 In at 2.21 Å (B–O–In 126°)"}, "shortest_distances_of_other_pairs_Å": {"Na–P": 3.18, "Na–B": 3.39, "Na–In": 3.58}, "lowest_mixture_of_other_formulas": [{"formula": "NaInP2O7", "space_group": "P2_1/c", "share_of_atoms": 0.733, "formation_energy_eV_per_atom": -2.357, "structure_is_from": "the Materials Project"}, {"formula": "HBO2", "space_group": "P2_1/c", "share_of_atoms": 0.267, "formation_energy_eV_per_atom": -2.009, "structure_is_from": "the Materials Project"}], "energy_above_that_mixture_meV_per_atom": -11}, "measured": ["Measured on NaInBP2O8(OH) (monoclinic): density 3.513 g/cm³ (calculated from X-ray cell).", "Measured: volume 11.12 Å³/atom (diffraction)."], "structure": {"cell": {"a": 5.184, "b": 16.822, "c": 8.98, "beta": 121.25}, "sites": [["Na", "4e", 0.0221, 0.1618, 0.1641], ["In", "4e", 0.4771, 0.6598, 0.7992], ["H", "4e", 0.2708, 0.0289, 0.5205], ["B", "4e", 0.3516, 0.5242, 0.2432], ["P", "4e", 0.2328, 0.6689, 0.078], ["P", "4e", 0.2609, 0.0873, 0.9326], ["O", "4e", 0.0164, 0.6357, 0.6197], ["O", "4e", 0.0588, 0.1993, 0.5795], ["O", "4e", 0.1485, 0.5861, 0.1248], ["O", "4e", 0.1777, 0.0132, 0.8116], ["O", "4e", 0.3432, 0.7199, 0.2405], ["O", "4e", 0.3621, 0.0572, 0.1199], ["O", "4e", 0.4229, 0.0318, 0.6431], ["O", "4e", 0.4852, 0.6329, 0.5665], ["O", "4e", 0.4869, 0.6587, 0.0397]], "relaxed_in": "r²SCAN", "before_relaxation": {"source": "a calculated one from the Materials Project", "space_group": "P2_1/c", "cell": {"a": 5.177, "b": 16.791, "c": 8.96, "beta": 121.14}, "sites": [["Na", "4e", 0.0255, 0.1614, 0.1661], ["In", "4e", 0.4728, 0.6601, 0.7975], ["H", "4e", 0.2648, 0.031, 0.5193], ["B", "4e", 0.35, 0.5238, 0.2425], ["P", "4e", 0.2284, 0.6686, 0.0769], ["P", "4e", 0.2632, 0.0877, 0.9345], ["O", "4e", 0.0127, 0.6363, 0.6169], ["O", "4e", 0.062, 0.199, 0.5806], ["O", "4e", 0.1447, 0.5858, 0.1239], ["O", "4e", 0.1787, 0.0139, 0.813], ["O", "4e", 0.3373, 0.7195, 0.2393], ["O", "4e", 0.3641, 0.0573, 0.1214], ["O", "4e", 0.4208, 0.0322, 0.642], ["O", "4e", 0.4828, 0.6331, 0.5645], ["O", "4e", 0.4827, 0.6586, 0.0389]]}}, "notes_on_the_results": {"notes": ["Through its 9 O, Na shares edges with 2 In, 1 B and 3 P, and corners with 2 Na, 2 In, 1 B and 3 P. Through its 6 O, In shares edges with 2 Na, and corners with 2 Na, 1 B and 5 P. Through its 4 O, B shares an edge with 1 Na, and corners with 1 Na, 1 In and 3 P. Through its 4 O, P1 shares edges with 2 Na, and corners with 1 Na, 3 In and 1 B. Through its 4 O, P2 shares an edge with 1 Na, and corners with 2 Na, 2 In and 2 B.", "The formation energy is relative to bcc Na, tetragonal In, H₂ molecules, α-rhombohedral B, black P (measured enthalpies usually start from red P or else from white P, which lies higher) and O₂ molecules.", "Learned potentials relaxed some other structures of this formula and put them higher, and DFT didn't calculate them, so one may still be lower.", "No moments survive from a start with parallel spins.", "The band gap is direct, at Γ. The valence bands are as high at the zone-boundary point k = (0, 0.5, 0), to within 0.01 eV. Here k is in the reciprocal axes of the conventional cell."]}, "run_times": {"relaxation_and_ground_state": ["The learned potential PET-MAD, first guess at the structure, which DFT may not use (60 atoms): 22 s on 4 vCPUs (AMD EPYC).", "r²SCAN single point, 2 runs (60 atoms): 22 s (18 k-points, spin-polarised) and 31 s (72 k-points) on 16 vCPUs (AMD EPYC).", "r²SCAN relaxation (60 atoms, 18 k-points, 7 steps): 32 s on 16 vCPUs (AMD EPYC).", "r²SCAN single point with band energies, 2 runs (60 atoms, 18 k-points): 24 s (bands at 27 k-points) and 31 s (bands at 51 k-points) on 16 vCPUs (AMD EPYC).", "Together these used 39 vCPU-minutes."]}}